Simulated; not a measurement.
{"formula": "MgAl2TiO6", "space_group": "R3", "property": "point defect", "of": {"defect": "Al on Ti's site"}, "method": {"name": "HSE06 supercell at one k-point, with the atoms held where r²SCAN left them after a search in PBEsol, and corrected for its size", "program": "VASP 6.6.1, with our DFT code for the band gap and the permittivities, and pydefect 0.10.1 for the correction", "known_error": "This sort of defect wasn't checked systematically, but donors' levels deeper than 0.1 eV were 0.3 eV from measured ones on average, and anion vacancies' 0.5 eV; it binds localised holes less deeply than our study in r²SCAN, by up to 2 eV in the widest gaps."}, "notes": ["Charges from +3 to −1 were calculated, in a supercell of 80 atoms whose images lie 9.8 Å apart. There, at one mean-value k-point, away from Γ, VASP relaxed 21 defect structures with PBEsol, and then, with r²SCAN, the best at each charge that the defect held. A relaxation stops, often at its first step in the second functional, once it is predicted to gain under 4 meV more in the first or 8 meV in the second, and that gain is counted. One that runs out of steps may have up to 50 meV left. The size correction (after Kumagai and Oba) uses a static permittivity of 13.8 to 15.0 by axis.", "This Al has no valence electron left to give once the defect's charge is −1, so at +1 the further holes are on the host's atoms. Only the nearest neighbours are listed, so longer bonds may be left out.", "In such a compound of Ti, HSE06's gap may be too wide as well as too narrow, and the levels' depths err with it.", "The remaining notes are on the crystal's structure and ground state.", "In a wide-gap oxide of Ti, V, Nb, Ta, Mo or W, the gap in r²SCAN is typically 0 to 15% below the measured edge of absorption, by our tests."], "caution": "Some of these results are doubtful; see the notes after them.", "structure": {"cell": {"a": 4.918, "c": 13.263}, "sites": [["Mg", "3a", 0, 0, 0], ["Al", "3a", 0, 0, 0.2132], ["Al", "3a", 0, 0, 0.7088], ["Ti", "3a", 0, 0, 0.5036], ["O", "9b", 0.03, 0.3474, 0.7814], ["O", "9b", 0.0552, 0.7004, 0.2782]], "relaxed_in": "r²SCAN", "starting_structure": "a calculated one from the Alexandria database"}, "values": {"host_band_gap_eV": 5.24, "stable_charges": null, "transition_levels": [{"charges": "+2/+1", "above_valence_band_eV": null, "below_conduction_band_eV": null}, {"charges": "+1/0", "above_valence_band_eV": null, "below_conduction_band_eV": null}, {"charges": "0/-1", "above_valence_band_eV": 0.79, "below_conduction_band_eV": 4.45}]}, "ground_state": {"method": "r²SCAN", "program": "our DFT code", "energy_above_hull_meV_per_atom": 46, "magnetic_order": "none"}, "notes_on_the_results": {"notes": ["VASP then ran HSE06 on four of the defect's structures and on the perfect cell, with the atoms held. Those are the states that were stable in r²SCAN or might become so, and the hybrid hasn't tested any other charge. The valence-band top is the perfect cell's highest level, moved by r²SCAN's step from its k-point to the true top, and the gap of 5.2 eV is HSE06's by our DFT code.", "The study in r²SCAN has these doubts. The closed shell at a charge of +1 came out unstable beside a stable open one, from whose structure it wasn't started. So a lower form or spin of it may have been missed, and its energy and levels aren't settled. By this method a hole also traps itself in the perfect crystal, by 0.71 eV, so no more than the rest of its depth binds it to the defect. The hybrid ran only on its structures, so a level beside a charge of +1 isn't settled here either.", "As the Fermi level rises through the gap, the defect's charge seems to go from +2 to +1, then 0, then −1. (+2/+1) isn't settled, and came out 0.33 eV above the valence-band top and 4.91 eV below the conduction-band bottom. (+1/0) isn't settled, and came out 0.67 eV above the valence-band top and 4.57 eV below the conduction-band bottom. (0/−1) lies 0.79 eV above the valence-band top and 4.45 eV below the conduction-band bottom.", "Counting from the valence-band top, the study from r²SCAN's energies, in the same gap, has (+2/0) unsettled at 0.22 eV; (0/−1) at 1.41 eV. That study's energy at a charge of 0 isn't plain r²SCAN's, whose self-interaction tends to spread a carrier. The trapped hole's energy is taken from its orbital, as calculated in the same structure without that carrier. Not all of that study's levels are settled.", "At a charge of −1, it has 6 O at 1.91 to 1.98 Å, where Ti had 6 O at 1.90 to 2.04 Å. At a charge of 0, with one unpaired electron and 67% of the atoms' spin on one O, it has 6 O at 1.86 to 1.99 Å, where Ti had 6 O at 1.90 to 2.04 Å. At a charge of +1, it has 6 O at 1.79 to 2.06 Å, where Ti had 6 O at 1.90 to 2.04 Å, and 2 O atoms have moved 0.7 Å off their sites, and two O have formed a bond of 1.56 Å. At a charge of +2, with one unpaired electron and 84% of the atoms' spin on two O, it has 6 O at 1.76 to 1.98 Å, where Ti had 6 O at 1.90 to 2.04 Å, and lies 0.3 Å off the site, and 2 O atoms have moved 0.7 Å off their sites, and two O have formed a bond of 1.52 Å.", "At a charge of +1, HSE06 leaves a force of 0.8 eV/Å, net of any in the perfect cell, on an atom, so that state might gain up to some tenths of an eV by relaxing. With self-interaction taken out, the study in r²SCAN traps a hole 1.41 eV from the valence-band top, at a charge of 0. Methods can differ by half an eV or more on such a carrier, even on one structure."]}, "run_times": {"this_property": ["Our DFT code, r²SCAN single point (10 atoms, 100 k-points): 6 s on 4 vCPUs (Intel Xeon).", "Our DFT code, HSE06 single point with band energies (10 atoms, 4×4×4 k-mesh, bands at 2 k-points): 18 s on 16 vCPUs (Intel Xeon).", "Our DFT code, r²SCAN single point with band energies (10 atoms, 6×6×6 k-mesh, bands at 4 k-points): 11 s on 4 vCPUs (Intel Xeon).", "Our DFT code, r²SCAN DFPT Γ-point phonons, permittivity and Born charges with their ground state (10 atoms, 100 k-points, further k-points of its own for the field's response): 15 s on 16 vCPUs (Intel Xeon).", "pydefect, finite-size charge corrections, 30 runs: 2 to 4 s each on 4 vCPUs, summing to 72 s.", "Its runs, timed or not, include those on the perfect crystal, and the semilocal search for the defect's structures."]}}